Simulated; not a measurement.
{"formula": "La3PtGa5O14", "space_group": "P321", "property": "piezoelectric response", "method": {"name": "r²SCAN, from the Berry phases and stresses of strained cells, the Born charges and the vibrations at Γ, at 0 K", "program": "dft", "known_error": "In our tests of r²SCAN on three crystals like wurtzite, d₃₃ was 2 to 20% from the measured one, and a soft crystal's coefficients, or those whose electrons' and atoms' parts largely cancel, can be much further off."}, "notes": ["The values leave out spin–orbit coupling.", "The remaining notes are on the crystal's structure and ground state.", "In our tests on compounds of Rh, Ir, Pd, Pt or Au with oxygen or a halogen, the gap in r²SCAN was typically 30 to 50% narrower than HSE06's, which may itself be too wide.", "With spin–orbit coupling a gap in r²SCAN is usually too narrow, so it needn't be nearer the real one than the gap without."], "caution": "Some of these results are doubtful; see the notes after them.", "structure": {"cell": {"a": 8.234, "c": 5.187}, "sites": [["La", "3e", 0.422, 0, 0], ["Pt", "1a", 0, 0, 0], ["Ga", "2d", "1/3", "2/3", 0.4696], ["Ga", "3f", 0.7567, 0, 0.5], ["O", "2d", "1/3", "2/3", 0.8179], ["O", "6g", 0.0833, 0.2217, 0.7605], ["O", "6g", 0.1472, 0.6893, 0.3044]], "relaxed_in": "r²SCAN", "starting_structure": "a guess, made by putting other elements into another crystal's structure, and relaxing or resizing it with learned potentials"}, "values": {"largest_longitudinal_e_C_per_m2": null, "largest_longitudinal_d_pC_per_N": null, "largest_shear_d_pC_per_N": null, "size_of_hydrostatic_d_pC_per_N": null, "largest_longitudinal_g_mV_m_per_N": null, "largest_thickness_coupling_k2_percent": null, "largest_shear_thickness_coupling_k2_percent": null, "largest_clamped_film_e31f_C_per_m2": null, "largest_harvesting_figure_GPa": null, "e_C_per_m2": null, "d_pC_per_N": null}, "ground_state": {"method": "r²SCAN", "program": "dft", "energy_above_hull_meV_per_atom": 0, "magnetic_order": "none"}, "notes_on_the_results": {"notes": ["No reliable coefficients were found. The lowest vibration at Γ has a frequency of 14i cm⁻¹, which is within its error of zero, so the calculation can't tell whether the crystal would distort. That vibration's kinetic energy is 64% O and 27% La."]}, "run_times": {"this_property": ["r²SCAN DFPT Γ-point phonons, permittivity and Born charges with their ground state (23 atoms, 72 k-points, further k-points of its own for the field's response): 89 s on 16 vCPUs (AMD EPYC)."]}}